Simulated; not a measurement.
{"formula": "(XeF2)(IF5)", "space_group": "I4/m", "property": "spin–orbit splittings at the band edges", "method": {"name": "r²SCAN with spin–orbit coupling", "program": "dft", "known_error": "In our tests on 11 semiconductors with no atom heavier than tellurium, r²SCAN's split-off energies were typically 5% under the measured ones (in Carrier and Wei, arXiv:cond-mat/0403409), while its gaps are usually too narrow, and its spin splittings have had only one test against measurement (Sakano et al., arXiv:1205.3005)."}, "notes": ["The bands, and so the gap, were made self-consistent with spin–orbit coupling, with no atom moved.", "The crystal has an inversion, which with time reversal keeps every level twofold, so no band's spins are split.", "Coordinates of k are in the reciprocal axes of the conventional cell.", "The remaining notes are on the crystal's structure and ground state.", "In a crystal of molecules, the gap in r²SCAN+rVV10 was typically 35 to 45% narrower than by G₀W₀ in our tests."], "structure": {"cell": {"a": 7.468, "c": 10.64}, "sites": [["Xe", "4c", 0, 0.5, 0], ["I", "4e", 0, 0, 0.2082], ["F", "4e", 0, 0, 0.3817], ["F", "8h", 0.1033, 0.2488, 0], ["F", "16i", 0.0643, 0.7573, 0.2387]], "relaxed_in": "r²SCAN+rVV10", "starting_structure": "a measured one from the Crystallography Open Database"}, "values": {"r²SCAN_gap_without_the_coupling_eV": 3.7, "r²SCAN_gap_with_the_coupling_eV": 3.63, "valence_top_at": "Γ", "conduction_bottom_at": "zone-boundary point k = (0.5, 0.5, 0)", "valence_spin_splitting_meV": 0, "valence_spin_splitting_coefficient_α_eV_Å": 0, "conduction_spin_splitting_meV": 0, "conduction_spin_splitting_coefficient_α_eV_Å": 0}, "ground_state": {"method": "r²SCAN+rVV10", "program": "dft", "energy_above_hull_meV_per_atom": 0, "magnetic_order": "none"}, "notes_on_the_results": {"notes": ["Without the coupling, neither edge is a threefold level that lies clear of the other bands, so no split-off energy is given.", "The remaining notes are on the crystal's structure and ground state.", "Its volume ends 7% smaller than in the measured structure from which it began. The calculation leaves out thermal and zero-point expansion."]}, "run_times": {"this_property": ["r²SCAN single point, 2 runs (18 atoms): 16 s (3×3×3 k-mesh) and 25 s (5×5×5 k-mesh) on 4 vCPUs (Intel Xeon).", "r²SCAN single point with band energies (18 atoms, 3×3×3 k-mesh, bands at 54 k-points): 11 s on 16 vCPUs (Intel Xeon).", "r²SCAN single point with band energies (18 atoms, 3×3×3 k-mesh, bands at 24 k-points): 23 s on 4 vCPUs (Intel Xeon).", "r²SCAN+SOC single point with band energies (18 atoms, 3×3×3 k-mesh, with a search for the band edges over many further k-points): 12 s on 16 vCPUs (Intel Xeon).", "Together these used 10 vCPU-minutes."]}}